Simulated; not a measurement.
{"formula": "MnNiRuSi", "space_group": "F-43m", "property": "optical response and colour of a metal", "method": {"name": "r²SCAN", "program": "dft", "known_error": "In our tests on 21 metals, its reflectance near 633 nm missed the measured one by 4 percentage points in the median, but by 19 to 28 in copper, TiN and AuAl₂, and in an earlier test by 38 in VN."}, "notes": ["The spectrum is that of independent particles, without local fields or spin–orbit coupling. The free electrons' damping isn't calculated, but taken as 0.1 eV. The transitions between bands are smeared by 0.1 eV, and their lifetimes, which would smooth peaks and dips, are left out.", "A reflectance is a flat surface's at normal incidence, and the colour is that of its mirror reflection in daylight. They and ε are means over polarisations. The film is free-standing and has that mean ε, and the sunlight is AM1.5G. The sphere is far smaller than the wavelength, and a value for a range is a mean over photon energy. The dip is the lowest clear local minimum from 390 to 750 nm, and its place is only rough.", "These are the figures of the magnetic order that is given, and can change much with that order. The plasma energy and colour can be far off if the moments are false.", "The lowest plasmon is taken as the first energy at which ε₁ rises through zero with an ε₂ under 2, or under 5 if that zero is sharp. The strongest peak of energy loss can lie far higher. Over 8 eV ε₁ often grazes zero, so the plasmon can be many eV wide, and another zero could have counted. Its energy hasn't been tested against measurement.", "The remaining notes are on the crystal's structure and ground state.", "r²SCAN can give a metal moments that are too large, or that the real one lacks, and can choose the wrong order."], "values": {"unscreened_plasma_energy_of_free_electrons_eV": 4.73, "lowest_plasmon_eV": 19.98, "interband_onset_eV": null, "reflectance_percent": {"450 nm": 45, "550 nm": 50, "633 nm": 50, "650 nm": 49}, "permittivity_at_633_nm": {"ε1": 9.9, "ε2": 21}, "dip_in_reflectance": {"wavelength_nm": 400, "reflectance_percent": 42}, "interband_ε2": {"0.5 eV": 28, "0.75 eV": 15, "1 eV": 9.5, "1.25 eV": 10, "1.5 eV": 16, "2 eV": 21, "3 eV": 14, "5 eV": 10}, "colour_CIELAB": {"L*": 76, "a*": -1, "b*": 5, "C*": 5}, "sunlight_absorbed_by_an_opaque_piece_percent": 49, "daylight_through_a_10_nm_film_percent": 23, "absorption_of_a_small_sphere_in_water_um2_per_um3": {"400 to 700 nm": 12, "700 to 1350 nm": 6.7}, "mean_interband_ε2_from_800_to_2500_nm": 14}, "structure": {"cell": {"a": 5.814}, "sites": [["Mn", "4a", 0, 0, 0], ["Ni", "4c", 0.25, 0.25, 0.25], ["Ru", "4d", 0.75, 0.75, 0.75], ["Si", "4b", 0.5, 0.5, 0.5]], "relaxed_in": "r²SCAN", "starting_structure": "a calculated one from the Open Quantum Materials Database"}, "ground_state": {"method": "r²SCAN", "program": "dft", "energy_above_hull_meV_per_atom": 71, "magnetic_order": "ferromagnetic"}, "notes_on_the_results": {"notes": ["The mean ε₁ first rises through zero at 1.10 eV, but with an ε₂ of 10 that is too damped to count as a plasmon. The lowest zero that is sharp, or has little loss, is the plasmon at 19.98 eV.", "Up to 8 eV, the mean ε₂ of the transitions between bands has local peaks of 21 at 2.0 eV and 17 at 4.4 eV. It is already over 1 at 0.3 eV, the lowest energy that is looked at, so no onset is given. A clear window, in which it stays under 1 just above the plasmon, is looked for only where the plasmon lies under 5 eV.", "Between 0.5 and 5 eV, a small sphere of it in water absorbs with its most prominent peak at 1.07 eV, where its cross-section for each volume is 10 μm² per μm³ and ε is −1.6 + 11i. By 5 eV that cross-section has risen further, to 50. The sphere's plasmon needs ε₁ near −3.5 and a small ε₂."]}, "run_times": {"this_property": ["r²SCAN single point with independent-particle optics (4 atoms, 16×16×16 k-mesh, 63 bands, k·p interpolation between the k-points, spin-polarised): 3.2 min on 4 vCPUs (Intel Xeon)."]}}